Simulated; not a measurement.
{"material": "amorphous SiO₂/largely crystalline HfO₂ with an oxide layer of 50% Be and 50% In", "family": "dipole layers between amorphous silica and largely crystalline hafnia", "design": {"dopant": "Be", "codopant": "In", "share": 50}, "added_cations_1e14_per_cm2": {"Be": 3.63, "In": 3.63}, "method": "Learned potentials made this structure. NEP89 quenched the two films, and PET-MAD relaxed them, and then, with every mass set to 25 u, melted the middle of the stack at 5000 K, held it at 3200 K for 4.5 ps, cooled it to 1400 K in 9 ps and then to 100 K, and relaxed it. r²SCAN at 500 eV (PAW, Γ point, dipole correction) then relaxed it for up to 12 steps, towards 0.12 eV/Å. Atoms tagged 0 stayed where the potentials put them, and those tagged 2 moved as one body. The undoped stacks' and crystalline oxides' values were calculated beforehand in the DFT code, with the same PAW files. A threshold shift is the vacuum step of a blank, which is the same stack with a layer of HfO₂, less this stack's.", "check_against_measurements": "This method missed its check: for six elements, differences between mean shifts were 0.32 V off, where 0.25 was allowed and predicting no change gives 0.44. That supports a large change's direction, and not its size. The other quantities are unchecked. No measured shift was compared for Be. No measured shift was compared for In.", "limits": "There is no silicon channel, gate metal or fixed charge, and the layer was put at the interface by hand. The potentials have no explicit long-range electrostatics. PET-MAD's energies favour large dipoles more than r²SCAN's do, so it probably exaggerates differences between layers. The slab's free faces can set its gap. The melt's height is fixed by an assumed volume for each oxide, which the added thickness mostly repeats.", "note": "This is one small glass. Its step scatters from glass to glass by 0.6 to 1.2 V, depending on the layer, so only the mean of many is a prediction. A state's shares are as the DFT code divides it among the atoms, and another division would give other shares.", "zero_of_the_shifts": "The blank only adds HfO₂ to HfO₂, which should shift nothing, yet its vacuum step lies 0.26 ± 0.05 V from that of the stack with no layer, for an unknown cause. So the zero of these shifts is unsure by about that much, and those from the blank were mostly more negative than the measured ones. This layer's mean shift is negative from the blank and positive from the stack with no layer, so the calculation doesn't show which way it moves a threshold.", "threshold_shift_of_all_cells_V": {"mean": -0.078, "standard_error": 0.077, "cells": 125, "mean_from_the_stack_with_no_layer": 0.182}, "r2SCAN": {"vacuum_step_hafnia_less_silica_eV": -1.189, "slab_gap_eV": 3.444, "highest_filled_state_shares": {"Si": 0.0, "O": 0.95, "Hf": 0.05, "In": 0.0, "Be": 0.0}, "lowest_empty_state_shares": {"Si": 0.02, "O": 0.54, "Hf": 0.07, "In": 0.34, "Be": 0.03}, "threshold_shift_V": -0.427, "largest_force_left_eV_per_angstrom": 0.064, "dopants": {"Be": {"effective_coordination_number": 3.2, "oxygen_bond_angstrom": 1.594, "share_of_its_oxygens_on_Si": 0.42, "share_of_its_oxygens_on_Hf": 0.67}, "In": {"effective_coordination_number": 4.55, "oxygen_bond_angstrom": 2.101, "share_of_its_oxygens_on_Si": 0.44, "share_of_its_oxygens_on_Hf": 0.61}}, "Si_O_Si_bridges": 42, "oxygens_on_one_Si": 12, "O_O_bonds": 0}, "structure_from_the_learned_potentials": {"cell_angstrom": [10.5, 10.5, 28.0], "elements": "Si O Si O O O O O O Si O O O O Si Si O Si O Si O O O O Si O Si Si O O Si O O Si Si Si O O O Si O Si O O O Si Si Si Si O O O O O O O O O O O Si Si O O Si O O Si O O O O Hf O O O O O O O O O O O Hf Hf Hf O Hf O O O O O Hf Hf O O Hf O Hf O O O Hf O O O O Hf Hf O O Hf O O O O Hf Hf O O Hf Hf O O Hf O O Hf O O O Hf Hf O O O Hf O Hf O Hf O O In Be In O O O In In O O O Be Be O Be O O", "tags": "111010101100101011100001100001100000100110101101111001101110001000011100111121222112111212221112212122221211222122212111211211122111122112212222111111111111111111", "positions_angstrom": [[6.062, 9.828, 13.951], [9.98, 2.614, 10.936], [2.198, 0.046, 9.702], [9.895, 1.526, 6.067], [3.785, 2.869, 12.398], [2.95, 8.216, 5.345], [0.747, 0.592, 10.236], [3.954, 6.67, 8.77], [8.031, 1.936, 12.604], [9.832, 4.511, 14.64], [7.539, 0.433, 5.299], [5.524, 9.154, 5.27], [2.76, 9.02, 9.619], [8.316, 4.594, 7.711], [6.707, 9.031, 10.879], [4.426, 3.384, 8.593], [1.749, 1.374, 16.895], [7.219, 4.417, 8.891], [1.958, 2.932, 10.354], [0.412, 2.685, 6.61], [1.203, 8.597, 7.256], [1.874, 0.763, 8.234], [1.94, 2.366, 6.194], [7.047, 5.786, 9.77], [7.988, 6.197, 11.015], [10.326, 4.081, 6.045], [7.068, 9.426, 5.74], [8.041, 10.284, 8.34], [0.317, 2.795, 8.239], [6.35, 9.692, 12.323], [0.485, 7.31, 13.365], [9.375, 7.399, 7.29], [2.1, 6.208, 6.839], [9.219, 7.242, 5.673], [4.06, 9.236, 6.0], [2.875, 1.327, 7.044], [0.42, 3.894, 15.718], [3.12, 4.274, 8.264], [8.546, 5.795, 5.348], [9.584, 2.158, 12.444], [5.355, 0.736, 14.25], [1.636, 7.568, 6.066], [7.67, 7.769, 11.262], [5.764, 4.244, 8.24], [7.493, 3.22, 9.912], [3.346, 2.368, 10.977], [8.265, 1.59, 6.176], [4.134, 8.286, 9.032], [0.372, 6.704, 10.328], [4.609, 2.991, 10.136], [7.552, 10.037, 9.875], [0.289, 7.352, 5.14], [3.415, 0.221, 6.001], [9.5, 5.892, 10.5], [5.365, 8.571, 10.05], [9.588, 9.929, 8.004], [7.743, 5.259, 12.321], [3.333, 0.77, 10.631], [0.406, 10.382, 15.292], [7.849, 1.303, 7.754], [10.303, 8.498, 8.054], [2.657, 5.803, 8.314], [1.476, 5.948, 9.432], [7.112, 9.356, 7.372], [8.732, 4.411, 6.167], [4.313, 8.902, 7.551], [8.168, 8.371, 5.139], [0.578, 2.227, 9.801], [1.789, 7.811, 14.062], [0.018, 8.108, 9.597], [4.19, 2.051, 7.69], [7.878, 3.098, 5.674], [4.544, 2.54, 14.204], [6.04, 3.901, 13.62], [0.808, 6.09, 19.244], [9.476, 5.852, 17.27], [0.744, 4.308, 22.86], [5.796, 3.872, 17.946], [4.246, 4.309, 22.86], [0.745, 9.558, 22.861], [9.497, 1.899, 20.851], [2.803, 3.922, 18.057], [4.451, 6.247, 15.319], [7.745, 9.556, 22.86], [4.43, 10.104, 17.643], [4.292, 5.027, 17.061], [6.014, 7.402, 18.756], [4.247, 9.557, 22.86], [2.517, 7.479, 18.79], [5.996, 9.874, 21.041], [5.994, 1.901, 20.851], [9.497, 9.874, 21.04], [6.206, 6.177, 17.157], [7.735, 5.932, 19.185], [0.956, 1.856, 15.004], [2.495, 8.407, 22.431], [4.242, 7.117, 22.798], [6.995, 6.618, 14.424], [9.496, 3.157, 22.433], [9.418, 0.816, 17.549], [4.246, 5.742, 21.33], [7.748, 4.308, 22.861], [7.748, 7.116, 22.801], [4.247, 1.867, 22.808], [9.506, 7.32, 18.683], [2.495, 4.626, 21.042], [4.22, 8.7, 19.061], [2.469, 6.397, 17.071], [9.497, 4.621, 21.038], [5.996, 3.157, 22.434], [9.497, 8.406, 22.432], [7.5, 0.57, 19.239], [0.746, 7.115, 22.805], [4.247, 0.495, 21.335], [2.49, 7.153, 20.847], [4.265, 6.132, 19.087], [0.747, 1.866, 22.806], [0.295, 3.034, 18.617], [7.681, 4.8, 17.437], [0.578, 10.159, 17.354], [2.498, 1.904, 20.853], [8.296, 4.506, 15.18], [7.722, 10.046, 17.507], [2.496, 3.159, 22.435], [1.033, 0.482, 19.199], [0.716, 8.471, 18.528], [2.118, 2.166, 18.749], [5.997, 4.625, 21.043], [5.997, 7.15, 20.849], [6.228, 2.109, 18.746], [8.115, 3.02, 18.313], [5.952, 8.865, 17.256], [5.076, 8.569, 14.428], [7.747, 0.492, 21.333], [0.745, 5.744, 21.331], [7.823, 8.492, 18.904], [9.253, 8.654, 16.825], [7.746, 1.866, 22.803], [0.747, 0.494, 21.334], [10.153, 3.363, 13.497], [7.748, 5.741, 21.331], [9.499, 7.15, 20.849], [5.996, 8.407, 22.431], [2.497, 9.878, 21.044], [6.058, 0.884, 17.156], [3.16, 7.804, 15.44], [7.161, 5.086, 13.893], [6.782, 3.331, 11.773], [10.195, 6.059, 14.152], [0.864, 6.981, 11.842], [2.64, 1.765, 14.327], [8.464, 7.914, 14.991], [0.898, 4.798, 17.588], [7.418, 9.712, 14.899], [10.428, 0.94, 13.168], [4.189, 1.106, 19.006], [9.462, 2.195, 18.512], [5.584, 7.094, 14.731], [4.218, 3.535, 15.816], [10.342, 10.059, 13.898], [2.747, 9.245, 16.909], [9.894, 8.556, 13.542]]}, "structure_after_r2SCAN": {"cell_angstrom": [10.5, 10.5, 28.0], "elements": "Si O Si O O O O O O Si O O O O Si Si O Si O Si O O O O Si O Si Si O O Si O O Si Si Si O O O Si O Si O O O Si Si Si Si O O O O O O O O O O O Si Si O O Si O O Si O O O O Hf O O O O O O O O O O O Hf Hf Hf O Hf O O O O O Hf Hf O O Hf O Hf O O O Hf O O O O Hf Hf O O Hf O O O O Hf Hf O O Hf Hf O O Hf O O Hf O O O Hf Hf O O O Hf O Hf O Hf O O In Be In O O O In In O O O Be Be O Be O O", "tags": "111010101100101011100001100001100000100110101101111001101110001000011100111121222112111212221112212122221211222122212111211211122111122112212222111111111111111111", "positions_angstrom": [[5.968, 9.903, 13.872], [9.894, 2.625, 10.833], [2.192, 0.065, 9.715], [9.895, 1.526, 6.067], [3.683, 3.065, 12.356], [2.95, 8.216, 5.345], [0.726, 0.593, 10.222], [3.954, 6.67, 8.77], [7.915, 1.957, 12.52], [9.741, 4.59, 14.464], [7.539, 0.433, 5.299], [5.524, 9.154, 5.27], [2.772, 9.043, 9.63], [8.316, 4.594, 7.711], [6.706, 9.034, 10.852], [4.426, 3.384, 8.593], [1.664, 1.48, 16.721], [7.216, 4.435, 8.879], [1.899, 2.956, 10.338], [0.412, 2.685, 6.61], [1.203, 8.597, 7.256], [1.874, 0.763, 8.234], [1.94, 2.366, 6.194], [7.063, 5.836, 9.703], [7.975, 6.212, 10.975], [10.326, 4.081, 6.045], [7.068, 9.426, 5.74], [8.041, 10.284, 8.34], [0.317, 2.795, 8.239], [6.328, 9.709, 12.275], [0.384, 7.423, 13.265], [9.375, 7.399, 7.29], [2.1, 6.208, 6.839], [9.219, 7.242, 5.673], [4.06, 9.236, 6.0], [2.875, 1.327, 7.044], [0.344, 4.003, 15.531], [3.12, 4.274, 8.264], [8.546, 5.795, 5.348], [9.461, 2.188, 12.328], [5.25, 0.812, 14.102], [1.636, 7.568, 6.066], [7.671, 7.78, 11.24], [5.764, 4.244, 8.24], [7.463, 3.254, 9.916], [3.282, 2.423, 10.978], [8.265, 1.59, 6.176], [4.127, 8.289, 9.029], [0.368, 6.707, 10.307], [4.585, 2.975, 10.135], [7.553, 10.043, 9.868], [0.289, 7.352, 5.14], [3.415, 0.221, 6.001], [9.504, 5.892, 10.517], [5.367, 8.566, 10.034], [9.588, 9.929, 8.004], [7.679, 5.268, 12.26], [3.284, 0.814, 10.68], [0.283, 10.483, 15.146], [7.849, 1.303, 7.754], [10.303, 8.498, 8.054], [2.657, 5.803, 8.314], [1.469, 5.945, 9.419], [7.112, 9.356, 7.372], [8.732, 4.411, 6.167], [4.313, 8.902, 7.551], [8.168, 8.371, 5.139], [0.543, 2.22, 9.777], [1.604, 8.065, 14.002], [0.006, 8.112, 9.592], [4.19, 2.051, 7.69], [7.878, 3.098, 5.674], [4.435, 2.624, 14.138], [5.952, 3.961, 13.591], [0.611, 6.276, 19.028], [9.287, 6.083, 17.027], [0.553, 4.533, 22.653], [5.633, 4.095, 17.784], [4.055, 4.533, 22.653], [0.554, 9.782, 22.654], [9.306, 2.124, 20.644], [2.609, 4.127, 17.907], [4.277, 6.311, 15.105], [7.555, 9.781, 22.653], [4.216, 10.299, 17.47], [4.103, 5.175, 16.89], [5.828, 7.61, 18.554], [4.056, 9.782, 22.653], [2.342, 7.686, 18.58], [5.805, 10.099, 20.834], [5.803, 2.126, 20.644], [9.306, 10.099, 20.833], [6.025, 6.394, 16.947], [7.569, 6.133, 18.973], [0.866, 1.934, 14.821], [2.304, 8.631, 22.224], [4.051, 7.342, 22.591], [6.89, 6.694, 14.306], [9.306, 3.382, 22.226], [9.239, 1.009, 17.289], [4.055, 5.967, 21.123], [7.557, 4.532, 22.654], [7.557, 7.34, 22.594], [4.056, 2.092, 22.6], [9.325, 7.523, 18.492], [2.304, 4.851, 20.835], [4.037, 8.908, 18.898], [2.3, 6.571, 16.869], [9.306, 4.846, 20.831], [5.805, 3.382, 22.227], [9.306, 8.631, 22.225], [7.325, 0.784, 19.013], [0.555, 7.34, 22.598], [4.056, 0.72, 21.128], [2.299, 7.377, 20.64], [4.081, 6.336, 18.878], [0.556, 2.091, 22.599], [0.109, 3.209, 18.345], [7.501, 5.006, 17.239], [0.4, 10.319, 17.2], [2.307, 2.129, 20.645], [8.212, 4.595, 15.016], [7.534, 10.235, 17.278], [2.305, 3.384, 22.228], [0.812, 0.71, 19.01], [0.537, 8.676, 18.422], [1.943, 2.355, 18.547], [5.806, 4.849, 20.835], [5.806, 7.375, 20.642], [6.047, 2.3, 18.533], [7.933, 3.205, 18.044], [5.74, 9.073, 17.082], [4.977, 8.645, 14.33], [7.556, 0.717, 21.126], [0.554, 5.969, 21.124], [7.633, 8.694, 18.69], [9.131, 8.841, 16.686], [7.555, 2.09, 22.596], [0.556, 0.719, 21.127], [10.04, 3.412, 13.349], [7.557, 5.966, 21.124], [9.308, 7.374, 20.642], [5.805, 8.632, 22.224], [2.306, 10.103, 20.836], [5.854, 1.087, 16.948], [3.063, 7.937, 15.278], [7.086, 5.154, 13.804], [6.647, 3.363, 11.734], [10.122, 6.134, 13.994], [0.891, 7.039, 11.793], [2.547, 1.765, 14.147], [8.359, 7.986, 14.9], [0.711, 4.992, 17.378], [7.295, 9.804, 14.859], [10.334, 0.988, 13.021], [4.004, 1.301, 18.827], [9.282, 2.386, 18.19], [5.469, 7.148, 14.616], [4.008, 3.604, 15.728], [10.25, 10.117, 13.76], [2.563, 9.342, 16.782], [9.741, 8.632, 13.398]]}, "run_times": ["melt and quench of 2 cells with the learned potential PET-MAD, 64 runs (162 atoms): 2,107 to 5,176 s each on 4 vCPUs (AMD EPYC, Intel Xeon).", "r²SCAN relaxation, 128 runs (162 atoms): 114 to 849 s each on 16 vCPUs (AMD EPYC, Intel Xeon).", "HSE06 single point, 4 runs (162 atoms): 663 to 802 s each on 16 vCPUs (Intel Xeon)."]}